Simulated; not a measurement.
{"formula": "NdBi2O4Br", "space_group": "P4/mmm", "property": "point defect", "of": {"defect": "F on O's site"}, "method": {"name": "HSE06 supercell at one k-point, with the atoms held where r²SCAN left them after a search in PBEsol, and corrected for its size", "program": "VASP 6.6.1, with our DFT code for the band gap and the permittivities, and pydefect 0.10.1 for the correction"}, "notes": ["Charges from +1 to −1 were calculated, in a supercell of 64 atoms whose images lie 11.2 Å apart. There, at one mean-value k-point, away from Γ, VASP relaxed eleven defect structures with PBEsol, and then, with r²SCAN, the best at each charge that the defect held. A relaxation stops, often at its first step in the second functional, once it is predicted to gain under 4 meV more in the first or 8 meV in the second, and that gain is counted. One that runs out of steps may have up to 50 meV left. The size correction (after Kumagai and Oba) uses a static permittivity of 15 to 35 by axis.", "Only the nearest neighbours are listed, so longer bonds may be left out.", "A shallow level's depth isn't the hybrid's own, since the model takes its mass and permittivity from the study in r²SCAN.", "The remaining notes are on the crystal's structure and ground state.", "Nd is calculated as trivalent, with its 4f electrons held in the core, so their moment and levels are left out. Its PAW file is pslibrary's, regenerated with an added f projector that was set by agreement with VASP.", "The gap in r²SCAN is typically 20 to 30% too narrow, by our tests.", "With spin–orbit coupling a gap in r²SCAN is usually too narrow, so it needn't be nearer the real one than the gap without.", "The ground state's values with spin–orbit coupling are our DFT code's without it, plus the changes that VASP finds in r²SCAN, since our DFT code can't add it with our PAW files that hold 4f electrons in the core."], "caution": "Some of these results are doubtful; see the notes after them.", "structure": {"cell": {"a": 3.945, "c": 9.344}, "sites": [["Nd", "1a", 0, 0, 0], ["Bi", "2h", 0.5, 0.5, 0.272], ["O", "4i", 0, 0.5, 0.1571], ["Br", "1b", 0, 0, 0.5]], "relaxed_in": "r²SCAN", "starting_structure": "a measured one from the Crystallography Open Database"}, "values": {"host_band_gap_eV": 2.14, "stable_charges": [1, 0], "transition_levels": [{"charges": "+1/0", "above_valence_band_eV": 2.14, "below_conduction_band_eV": 0.0, "kind": "shallow donor"}]}, "ground_state": {"method": "r²SCAN", "program": "our DFT code", "energy_above_hull_meV_per_atom": 0, "magnetic_order_without_4f_moments": "none"}, "notes_on_the_results": {"notes": ["VASP then ran HSE06 on two of the defect's structures and on the perfect cell, with the atoms held. Those are the states that were stable in r²SCAN or might become so, and the hybrid hasn't tested any other charge. The valence-band top is the perfect cell's highest level, moved by r²SCAN's step from its k-point to the true top, and the gap of 2.1 eV is HSE06's by our DFT code. These values leave out spin–orbit coupling, which narrows the ground state's gap by 0.17 eV. The 4f electrons of Nd are held in the core, so any band edge, level or trapping that they would bring is left out.", "As the Fermi level rises through the gap, the defect's charge goes from +1 to 0. (+1/0) is shallow: no deeper state of its electron was found, and a hydrogen-like model with a calculated band mass of 0.28 free-electron masses binds it by under 0.01 eV. No negative state was found to be stable in the gap.", "Counting from the valence-band top, the study from r²SCAN's energies, in the same gap, has (+1/0) shallow, under 0.01 eV from the conduction-band bottom by a hydrogen-like model.", "At a charge of +1, it has 2 Bi at 2.44 Å, 2 Nd at 2.53 Å and 5 O at 2.73 to 2.91 Å, where O had 2 Bi at 2.25 Å, 2 Nd at 2.46 Å and 5 O at 2.79 to 2.94 Å.", "In HSE06 some of the charge is in a band at a charge of 0, so that state is left out.", "At a charge of −1 the extra electrons spread widely from each of the search's usual starting structures that settled in PBEsol, whose conduction band lies too low. So four distorted starting structures were relaxed again at a k-point where that band lies 1.07 eV higher. The lowest structure that kept those electrons localised was relaxed in r²SCAN at the usual k-point, and kept them there too.", "These further numbers aren't settled. A state at a charge of 0 isn't counted, since some of the charge is in a band. If it is counted, then by HSE06's own states, at +1 and 0, (+1/0) lies 0.49 eV inside the conduction band. The energy of so spread an electron depends on the cell. At its one k-point, the perfect crystal's lowest empty level lies 0.70 eV above the conduction-band bottom, and the electron gains up to 0.11 eV by exchange with itself.", "The remaining notes are on the crystal's structure and ground state.", "The ground state's band edges weren't searched for again with spin–orbit coupling, so its gap with that may be too wide."], "on_the_method": {"known_error": "Twenty donors' levels were 0.13 eV from measured ones on average, but the eight deeper than 0.1 eV were 0.3 off and the worst 1.2."}}, "run_times": {"this_property": ["Our DFT code, r²SCAN single point, 2 runs (8 atoms): 5 s (64 k-points) and 6 s (256 k-points) on 4 vCPUs (Intel Xeon).", "Our DFT code, HSE06 single point with band energies (8 atoms, 64 k-points, bands at 1 k-point): 20 s on 16 vCPUs (Intel Xeon).", "Our DFT code, r²SCAN single point with band energies (8 atoms, 128 k-points, bands at 4 k-points): 5 s on 4 vCPUs (AMD EPYC).", "Our DFT code, r²SCAN DFPT Γ-point phonons, permittivity and Born charges with their ground state (8 atoms, 100 k-points, 400-point k-mesh for the field's response in a reduced basis, 1,176-point k-mesh for the sum of the electric susceptibility): 61 s on 16 vCPUs (AMD EPYC).", "pydefect, finite-size charge corrections, 12 runs: 2 to 4 s each on 4 vCPUs, summing to 32 s.", "Its runs, timed or not, include those on the perfect crystal, and the semilocal search for the defect's structures."]}}